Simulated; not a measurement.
{"formula": "Hf2VNi", "space_group": "P4/mmm", "property": "altermagnetism and spin splitting", "method": {"name": "r²SCAN", "program": "dft", "known_error": "Its classing of a given order agreed with a second analysis for all 137 antiferromagnets in our tests, so it is as sure as the calculated order and structure."}, "notes": ["In the calculated order, spins are opposed in all of the V–V pairs at 3.26 Å and in none at 4.60 Å. The real crystal's pattern can be another.", "The values leave out spin–orbit coupling.", "The remaining notes are on the crystal's structure and ground state.", "r²SCAN can give a metal moments that are too large, or that the real one lacks, and can choose the wrong order."], "values": {"is_altermagnet": false, "largest_spin_moment_within_a_sphere_μB": 2.17}, "structure": {"cell": {"a": 3.255, "c": 6.464}, "sites": [["Hf", "2g", 0, 0, 0.2624], ["V", "1c", 0.5, 0.5, 0], ["Ni", "1d", 0.5, 0.5, 0.5]], "relaxed_in": "r²SCAN", "starting_structure": "a calculated one from the Alexandria database"}, "ground_state": {"method": "r²SCAN", "program": "dft", "energy_above_hull_meV_per_atom": 43, "magnetic_order": "antiferromagnetic"}, "notes_on_the_results": {"notes": ["It isn't an altermagnet, since a translation takes one spin's atoms to the other's, which makes the two spins' bands the same at every k-point. None of the orders that were searched is one."]}}